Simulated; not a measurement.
{"reaction": "[MoO(OH)₃(H₂O)] + C₆H₈O₇ ⇌ [MoO(C₆H₅O₇)(H₂O)₂] + 2 H₂O", "what": "Exchange of hydroxide, oxide or water for C₆H₈O₇, to give Mo(V) with 1 × citrate, at a net charge of 0", "ligand": {"name": "citrate", "as_a_neutral_molecule": "C₆H₈O₇", "SMILES_without_its_movable_protons,_and_with_its_donors_numbered": "[O-:1]C(CC([O-:4])=[O:5])(CC([O-:6])=[O:7])C([O-:2])=[O:3]"}, "about": "An equilibrium in water at 25 °C and infinite dilution, of the sort that decides what wet etches, cleans and polishes dissolve and keep in solution. A complex here has one central atom, and is given in its lowest form found, with whatever number of bound waters that has. Ions and ligands are crossed to fill series, so many of these species would really precipitate, polymerise or react further, or form too slowly to be seen, and none of that is considered.", "series": ["Exchange of hydroxide, oxide or water for C₆H₈O₇, to give M(V) with 1 × citrate, at a net charge of 0", "Exchange of hydroxide, oxide or water for L, with a charge of 0, to give Mo(V) with 1 × L, at a net charge of 0", "Exchange of hydroxide, oxide or water for C₆H₈O₇, to give Mo(V) with n × citrate, at a net charge of 0", "Exchange of hydroxide, oxide or water for C₆H₈O₇, to give Mo(V) with 1 × citrate, at a net charge of q"], "method": {"solvent": "There are two models of the water, both inside a continuum. The fuller one gives each solute 12 explicit outer waters, beyond any that are bound to its centre. The other has no outer waters. The continuum has no hydrogen bonds, and hydrates small or highly charged ions too weakly, so without outer waters a reaction that neutralises charge is often too favourable by many powers of ten.", "structures": "The learned potential OrbMol-v2, with a cheap continuum and corrections from DFT, searched the number of bound waters, the donors, the protons' places, the shape and the conformation. The lowest forms were then relaxed in B3LYP-D4 by PySCF, in C-PCM water with SMD's radii, with def2-SVP on H to F, def2-TZVP on heavier atoms (less the main groups' f functions), and diffuse functions on N, chalcogens and halogens. They were ranked by their free energy in ωB97M-V, the main method, less 8 kJ/mol for each bound water, which is our estimate of its gain from outer waters. The lowest was given outer waters, as were any close second and any likely form with one or two more bound waters, which may last only among outer ones. The lowest of those was then taken, by that method and the potential's vibrations, or by DFT's own where those were in doubt. It's used in every method. The model with no outer waters uses the form from which that cluster was begun, which needn't be its own lowest. Except under its clusters, a species is described below as it is with no outer waters.", "outer_waters": "The learned potential searched about 250 arrangements of the outer waters on that form, and B3LYP-D4 relaxed the whole of the likeliest cluster in which the solute keeps its protons and ligands. Its vibrations are from one-sided differences of DFT's forces, less the potential's estimate of their anharmonic error. A solute X has the chemical potential of X(H₂O)₁₂, less that of (H₂O)₁₂ at a twelfth of the liquid's concentration. One minimum so stands for the liquid's many arrangements. Bound waters may come off as it relaxes, which leaves more than 12 outer ones, and those further ones are subtracted at water's own chemical potential. The solute's conformation isn't searched again among the waters, so it may keep an inner hydrogen bond that they would really open. A free ligand, or an ion with only water's ligands, usually has the mean of two or three independent searches. Any CCSD(T) value with outer waters is ωB97M-V's, plus what CCSD(T) changes in the reaction without them, in which each proton is for this counted as H₃O⁺ less H₂O. There is none if a species has another form among the waters.", "free_energies": "All methods share the terms for nuclear motion: a rigid rotor with B3LYP-D4's unscaled harmonic vibrations, from differences of its forces, with Grimme's free-rotor entropy for modes under about 100 cm⁻¹. Small imaginary wavenumbers, which waters' nearly free turns often give, count as real. The terms include the spin's multiplicity and the symmetry number, which for a complex and its clusters is that of its donors on the nearest ideal polyhedron, halved if it's chiral and its ligand isn't. A linear complex has the whole molecule's, if that is larger. Other forms, conformers and orbital degeneracy aren't counted. Solutes are at 1 mol/L, and water is the pure liquid.", "stand_ins": "So it searched again, with a closed-shell element standing in for the centre, for the outer waters of [MoO(OH)₃(H₂O)], and for the outer waters of [MoO(C₆H₅O₇)(H₂O)₂]. DFT relaxed both results with the real element, and the second was taken if it was clearly lower or a new form.", "open_forms": "Where one of the free ligand's lowest forms was closed by a hydrogen bond from an acidic OH, its open conformers were searched too, and the lowest was also given outer waters, unless it lay far higher.", "energies": "Final energies are single points by PySCF, in the def2-TZVPD basis with density fitting, in SMD's continuum of water at 25 °C, with SMD18's radii for Br and I and at least 2 Å for each metal. Elements past Kr have def2's scalar-relativistic core potentials, and there is no other relativity, no spin–orbit coupling and no counterpoise correction. The second continuum is C-PCM, with 1.2 times the van der Waals radii (1.32 Å for H, and at least 2.4 Å for metals) and no surface tensions. The values in a vacuum are on the same structures. There most ions with two or more negative charges don't bind their last electrons, which only the basis holds in. Open shells are unrestricted. Several fillings of the centre's open shell were tried where its levels lie close. ", "water": "With outer waters, a water molecule's chemical potential is the step from (H₂O)₁₂ to (H₂O)₁₃, by the means of about 16 searches of each. Without them, it's that of one molecule in the continuum, at 55.34 mol/L.", "properties": "Charges, spins and Wiberg's bond orders are of ωB97M-V's orbitals in SMD, in intrinsic atomic orbitals that are built on the free atoms' Hartree–Fock orbitals. The frontier levels are that calculation's too, where the lowest empty one is often a diffuse state, and the dipole is about the centre of mass.", "tests": "Of 464 species that were searched again with twice the starts, 13 came out over 14 kJ/mol lower with outer waters, which is 2.5 powers of ten in a constant, and 13 as much higher. The largest fall was 25 kJ/mol. Of 925 searches of outer waters on ions that had several, 1 ended over 25 kJ/mol above their middle one, or the lower of two. Such a stray is left out, but wouldn't be noticed in a complex with a ligand, which nearly always has only one. In 189 reactions with no outer waters, ωB97M-V/def2-QZVPPD was 2.9 kJ/mol from the main method on average (4.2% of their free energies' mean size). In 189 reactions with no outer waters, ωB97M-V by Psi4 was 0.9 kJ/mol from the main method on average (1.3% of their free energies' mean size).", "runs": "The runs below include those on rival forms, whose warnings needn't apply to the forms that are used."}, "results": [{"model": "with 12 outer waters", "equation": "[MoO(OH)₃(H₂O)] + C₆H₈O₇ ⇌ [MoO(C₆H₅O₇)(H₂O)₂] + 2 H₂O", "known_error": "We found too few measured constants of this sort to check it. As a rough guide, this is the check of our binding constants. Against 553 binding constants that were measured, or follow from measured constants, ωB97M-V's values with 12 outer waters were 2.5 powers of ten off on average (50% of their mean size), with a mean error of +1.8.", "scatter": "Independent searches of one solute's outer waters scatter by about 6 kJ/mol, which here is a standard deviation of about 1.4 in the value.", "log₁₀ K of exchange": {"ωB97M-V": 7.7, "PBE0-D3(BJ)": 7.5, "r²SCAN-D4": 7.0}, "agreement": "The 3 methods agree in sign, and span 0.7, or 9% of ωB97M-V's value. They share the structures and the model of the water, whose errors aren't in that spread."}, {"model": "with no outer waters", "equation": "[MoO(OH)₃(H₂O)] + C₆H₈O₇ ⇌ [MoO(C₆H₅O₇)(H₂O)₂] + 2 H₂O", "known_error": "We found too few measured constants of this sort to check it. As a rough guide, this is the check of our binding constants. Against 553 binding constants that were measured, or follow from measured constants, ωB97M-V's values with no outer waters were 9.3 powers of ten off on average (185% of their mean size), with a mean error of +9.3.", "log₁₀ K of exchange": {"ωB97M-V": 5.6, "PBE0-D3(BJ)": 5.4, "r²SCAN-D4": 5.4, "LC-ωPBE-D3(BJ)": 6.9}, "agreement": "The 4 methods agree in sign, and span 1.5, or 27% of ωB97M-V's value. They share the structures and the model of the water, whose errors aren't in that spread.", "in_another_continuum": {"ωB97M-V in C-PCM": 4.1}}], "free_energy's_parts_kJ_per_mol": {"ωB97M-V energy in a vacuum": 73.5, "ωB97M-V SMD solvation": -96.6, "B3LYP-D4 nuclear motion, with spin and symmetry": -8.8, "total with no outer waters": -31.9, "ωB97M-V change to the model with outer waters": -12.2, "total with 12 outer waters": -44.1}, "species": [{"species": "[MoO(OH)₃(H₂O)]", "spin": "doublet", "spins_tried": ["doublet"], "ωB97M-V_⟨S²⟩": 0.755, "coordination_number": 5, "shape": "distorted trigonal bipyramidal", "opposite_each_other": ["H₂O and OH"], "bonds_to_the_centre": [{"donor": "O", "B3LYP-D4_lengths_Å": [1.694], "ωB97M-V_bond_orders": [1.79]}, {"donor": "OH", "B3LYP-D4_lengths_Å": [1.934, 1.94, 1.941], "ωB97M-V_bond_orders": [0.76, 0.72, 0.72]}, {"donor": "H₂O", "B3LYP-D4_lengths_Å": [2.186], "ωB97M-V_bond_orders": [0.29]}], "ωB97M-V_charges_e": {"Mo": 1.84, "OH, on average": -0.47, "O": -0.63, "H₂O": 0.2}, "ωB97M-V_spin_on_the_centre": 0.99, "most_positive_proton": {"on": "O", "ωB97M-V_charge_e": 0.447, "B3LYP-D4_bond_length_Å": 0.973}, "ωB97M-V_levels_eV": {"highest filled": -9.042, "lowest empty": 0.038}, "ωB97M-V_dipole_D": 5.9, "ωB97M-V_SMD_solvation_energy_kJ_per_mol": -112.2, "B3LYP-D4_zero_point_energy_kJ_per_mol": 178.0, "symmetry_number": 1, "searched": {"relaxations by the learned potential": 264, "constitutions ranked by DFT": 15, "forms that DFT began to relax": 6}, "other_forms": [{"form": "[MoO(OH)₃(H₂O)₂]", "spin": "doublet", "shape": "octahedral", "donors": {"O": 1, "OH": 3, "H₂O": 2}, "free_energy_above_it_with_no_outer_waters_kJ_per_mol": {"ωB97M-V": 12.3, "PBE0-D3(BJ)": 17.5, "r²SCAN-D4": 11.6, "LC-ωPBE-D3(BJ)": 15.5}}], "forms_compared_with_outer_waters": {"about": "Each is from its own search, and as DFT left it. Their free energies are by ωB97M-V and the learned potential's vibrations, and are unsure by about 10 kJ/mol. ", "forms": [{"form": "[MoO(OH)₃(H₂O)]", "spin": "doublet", "shape": "trigonal bipyramidal", "donors": {"OH": 3, "O": 1, "H₂O": 1}, "free_energy_kJ_per_mol": 0}, {"form": "[MoO(OH)₃(H₂O)₂]", "spin": "doublet", "shape": "octahedral", "donors": {"O": 1, "OH": 3, "H₂O": 2}, "free_energy_kJ_per_mol": 7}]}, "its_clusters_with_outer_waters": [{"hydrogen_bonds_given_to_the_outer_waters": 5, "hydrogen_bonds_taken_from_them": 6, "ωB97M-V_charge_on_them_e": 0.0, "B3LYP-D4_bonds_to_the_centre_Å": {"O": [1.686], "OH": [1.956, 1.964, 1.967], "H₂O": [2.107]}, "ωB97M-V_chemical_potential_less_that_with_no_outer_waters_kJ_per_mol": -11.5}, {"hydrogen_bonds_given_to_the_outer_waters": 5, "hydrogen_bonds_taken_from_them": 5, "ωB97M-V_charge_on_them_e": 0.06, "B3LYP-D4_bonds_to_the_centre_Å": {"O": [1.688], "OH": [1.952, 1.966, 1.971], "H₂O": [2.087]}, "ωB97M-V_chemical_potential_less_that_with_no_outer_waters_kJ_per_mol": -6.6}]}, {"species": "C₆H₈O₇", "spin": "singlet", "the_ligands'_movable_protons_are_on": {"alcohol O": 1, "carboxyl O (like atom 4)": 2, "carboxyl O (like atom 2)": 1}, "most_positive_proton": {"on": "O", "ωB97M-V_charge_e": 0.437, "B3LYP-D4_bond_length_Å": 0.977}, "ωB97M-V_most_negative_donor's_charge_e": -0.63, "ωB97M-V_levels_eV": {"highest filled": -10.718, "lowest empty": 0.805}, "ωB97M-V_dipole_D": 6.27, "ωB97M-V_SMD_solvation_energy_kJ_per_mol": -93.7, "B3LYP-D4_zero_point_energy_kJ_per_mol": 398.0, "symmetry_number": 1, "searched": {"relaxations by the learned potential": 528, "constitutions ranked by DFT": 5, "forms that DFT began to relax": 12}, "other_forms": [{"form": "C₆H₈O₇", "spin": "singlet", "the_ligands'_movable_protons_are_on": {"alcohol O": 1, "carboxyl O (like atom 4)": 2, "carboxyl O (like atom 2)": 1}, "conformation": "closed by a hydrogen bond from an acidic OH to another of its oxygens", "free_energy_above_it_with_no_outer_waters_kJ_per_mol": {"ωB97M-V": 4.2, "PBE0-D3(BJ)": 1.1, "r²SCAN-D4": 2.1, "LC-ωPBE-D3(BJ)": 2.2}}], "forms_compared_with_outer_waters": {"about": "Each is from its own search, and as DFT left it. Their free energies are by ωB97M-V and the learned potential's vibrations, and are unsure by about 10 kJ/mol. ", "forms": [{"form": "C₆H₈O₇", "spin": "singlet", "the_ligands'_movable_protons_are_on": {"alcohol O": 1, "carboxyl O (like atom 4)": 2, "carboxyl O (like atom 2)": 1}, "free_energy_kJ_per_mol": 0}, {"form": "C₆H₈O₇", "spin": "singlet", "the_ligands'_movable_protons_are_on": {"alcohol O": 1, "carboxyl O (like atom 4)": 2, "carboxyl O (like atom 2)": 1}, "conformation": "closed by a hydrogen bond from an acidic OH to another of its oxygens", "free_energy_kJ_per_mol": 3}]}, "its_clusters_with_outer_waters": [{"hydrogen_bonds_given_to_the_outer_waters": 3, "hydrogen_bonds_taken_from_them": 6, "ωB97M-V_charge_on_them_e": 0.13, "ωB97M-V_chemical_potential_less_that_with_no_outer_waters_kJ_per_mol": -11.0}, {"hydrogen_bonds_given_to_the_outer_waters": 3, "hydrogen_bonds_taken_from_them": 5, "ωB97M-V_charge_on_them_e": 0.15, "ωB97M-V_chemical_potential_less_that_with_no_outer_waters_kJ_per_mol": -15.3}, {"hydrogen_bonds_given_to_the_outer_waters": 3, "hydrogen_bonds_taken_from_them": 6, "ωB97M-V_charge_on_them_e": 0.14, "ωB97M-V_chemical_potential_less_that_with_no_outer_waters_kJ_per_mol": -0.6}]}, {"species": "[MoO(C₆H₅O₇)(H₂O)₂]", "spin": "doublet", "spins_tried": ["doublet"], "ωB97M-V_⟨S²⟩": 0.757, "coordination_number": 6, "shape": "distorted octahedral", "opposite_each_other": ["H₂O and alcohol O of C₆H₅O₇", "H₂O and carboxyl O (like atom 2) of C₆H₅O₇", "O and carboxyl O (like atom 4) of C₆H₅O₇"], "bonds_to_the_centre": [{"donor": "alcohol O of C₆H₅O₇", "B3LYP-D4_lengths_Å": [1.903], "ωB97M-V_bond_orders": [0.83]}, {"donor": "carboxyl O (like atom 2) of C₆H₅O₇", "B3LYP-D4_lengths_Å": [2.014], "ωB97M-V_bond_orders": [0.56]}, {"donor": "carboxyl O (like atom 4) of C₆H₅O₇", "B3LYP-D4_lengths_Å": [2.168], "ωB97M-V_bond_orders": [0.3]}, {"donor": "O", "B3LYP-D4_lengths_Å": [1.685], "ωB97M-V_bond_orders": [1.94]}, {"donor": "H₂O", "B3LYP-D4_lengths_Å": [2.148, 2.181], "ωB97M-V_bond_orders": [0.33, 0.31]}], "ωB97M-V_charges_e": {"Mo": 1.79, "C₆H₅O₇": -1.71, "H₂O, on average": 0.22, "O": -0.51}, "ωB97M-V_spin_on_the_centre": 0.97, "the_ligands'_movable_protons_are_on": {"carboxyl O (like atom 4)": 1}, "most_positive_proton": {"on": "O", "ωB97M-V_charge_e": 0.454, "B3LYP-D4_bond_length_Å": 0.974}, "ωB97M-V_levels_eV": {"highest filled": -9.317, "lowest empty": -0.744}, "ωB97M-V_dipole_D": 14.69, "ωB97M-V_SMD_solvation_energy_kJ_per_mol": -240.9, "B3LYP-D4_zero_point_energy_kJ_per_mol": 450.6, "symmetry_number": 0.5, "searched": {"relaxations by the learned potential": 308, "constitutions ranked by DFT": 32, "forms that DFT began to relax": 9}, "other_forms": [{"form": "[MoO(C₆H₆O₇)(OH)(H₂O)]", "spin": "doublet", "shape": "octahedral", "donors": {"alcohol OH of C₆H₆O₇": 1, "carboxyl O (like atom 4) of C₆H₆O₇": 1, "carboxyl O (like atom 2) of C₆H₆O₇": 1, "H₂O": 1, "OH": 1, "O": 1}, "the_ligands'_movable_protons_are_on": {"alcohol O, bound to the centre": 1, "carboxyl O (like atom 4)": 1}, "free_energy_above_it_with_no_outer_waters_kJ_per_mol": {"ωB97M-V": 0.2, "PBE0-D3(BJ)": -3.4, "r²SCAN-D4": -0.2, "LC-ωPBE-D3(BJ)": -2.8}}], "B3LYP-D4_harmonic_wavenumbers_cm⁻¹": "39 54 66 77 101 108 118 126 150 159 171 190 192 213 219 261 264 288 311 318 346 374 385 387 447 474 491 496 542 550 596 607 643 656 680 708 717 724 818 859 896 902 937 949 981 1060 1089 1165 1174 1209 1237 1293 1308 1340 1358 1379 1394 1415 1555 1593 1632 1725 1754 3063 3073 3126 3129 3692 3706 3707 3776 3786", "B3LYP-D4_atoms_Å": "Mo 0.000 0.000 0.000; O 1.252 0.081 1.431; C 2.279 -0.911 1.395; C 3.507 -0.397 2.137; C 4.088 0.860 1.540; O 3.837 1.287 0.429; O 4.947 1.461 2.367; C 1.745 -2.195 2.059; C 0.422 -2.748 1.525; O 0.056 -3.867 1.906; O -0.284 -2.027 0.715; C 2.578 -1.207 -0.096; O 1.598 -0.841 -0.892; O 3.582 -1.782 -0.477; H 4.297 -1.165 2.130; H 3.252 -0.215 3.191; H 2.500 -2.992 1.999; H 1.589 -1.982 3.129; O -1.613 0.420 1.355; O -1.472 -0.867 -1.357; O -0.047 1.476 -0.811; H 5.328 2.248 1.932; H -2.386 -0.174 1.320; H -1.379 0.518 2.295; H -2.256 -0.333 -1.575; H -1.791 -1.745 -1.082", "forms_compared_with_outer_waters": {"about": "Each is from its own search, and as DFT left it. Their free energies are by ωB97M-V and the learned potential's vibrations, and are unsure by about 10 kJ/mol. ", "forms": [{"form": "[MoO(C₆H₅O₇)(H₂O)₂]", "spin": "doublet", "shape": "octahedral", "donors": {"alcohol O of C₆H₅O₇": 1, "carboxyl O (like atom 4) of C₆H₅O₇": 1, "carboxyl O (like atom 2) of C₆H₅O₇": 1, "H₂O": 2, "O": 1}, "the_ligands'_movable_protons_are_on": {"carboxyl O (like atom 4)": 1}, "free_energy_kJ_per_mol": 0}, {"form": "[MoO(C₆H₆O₇)(OH)(H₂O)]", "spin": "doublet", "shape": "octahedral", "donors": {"alcohol OH of C₆H₆O₇": 1, "carboxyl O (like atom 4) of C₆H₆O₇": 1, "carboxyl O (like atom 2) of C₆H₆O₇": 1, "H₂O": 1, "OH": 1, "O": 1}, "the_ligands'_movable_protons_are_on": {"alcohol O, bound to the centre": 1, "carboxyl O (like atom 4)": 1}, "free_energy_kJ_per_mol": 16}]}, "its_clusters_with_outer_waters": [{"hydrogen_bonds_given_to_the_outer_waters": 5, "hydrogen_bonds_taken_from_them": 6, "ωB97M-V_charge_on_them_e": 0.25, "B3LYP-D4_bonds_to_the_centre_Å": {"alcohol O of C₆H₅O₇": [1.938], "carboxyl O (like atom 2) of C₆H₅O₇": [2.03], "carboxyl O (like atom 4) of C₆H₅O₇": [2.274], "O": [1.679], "H₂O": [2.082, 2.089]}, "ωB97M-V_chemical_potential_less_that_with_no_outer_waters_kJ_per_mol": -48.3}], "the_first_cluster's_B3LYP-D4_atoms_Å": "Mo 0.000 0.000 0.000; O 1.154 -0.142 1.550; C 2.133 -1.175 1.514; C 3.360 -0.751 2.316; C 3.967 0.541 1.821; O 3.847 0.951 0.677; O 4.654 1.188 2.752; C 1.517 -2.452 2.112; C 0.179 -2.877 1.523; O -0.316 -3.956 1.925; O -0.405 -2.137 0.661; C 2.484 -1.442 0.030; O 1.590 -0.967 -0.810; O 3.454 -2.095 -0.318; H 4.133 -1.534 2.252; H 3.091 -0.650 3.376; H 2.217 -3.296 2.026; H 1.351 -2.285 3.188; O -1.698 0.373 1.157; O -1.288 -0.665 -1.494; O 0.229 1.551 -0.601; H 4.937 2.114 2.421; H -2.358 -0.376 1.223; H -1.609 0.827 2.066; H -2.176 -0.187 -1.604; H -1.475 -1.650 -1.632; O -4.535 -2.117 -1.281; H -4.171 -2.121 -0.360; H -5.436 -2.467 -1.226; O 3.031 1.669 5.073; H 3.733 1.487 4.418; H 3.323 2.468 5.538; O -2.003 -3.120 -2.036; H -1.887 -3.809 -1.332; H -2.960 -2.909 -2.008; O 0.845 -2.919 -2.845; H 1.093 -2.254 -2.175; H -0.116 -3.026 -2.732; O -2.839 -3.598 3.178; H -1.968 -3.826 2.788; H -3.350 -4.421 3.147; O 1.174 2.136 3.079; H 1.770 1.993 3.854; H 1.248 1.313 2.544; O -3.118 -1.888 1.028; H -3.240 -2.424 1.847; H -2.242 -2.199 0.705; O 5.122 3.613 1.970; H 5.457 4.168 2.691; H 4.170 3.876 1.850; O -3.639 0.386 -1.858; H -4.145 -0.446 -1.681; H -3.896 0.998 -1.151; O 2.475 4.056 1.597; H 1.979 3.389 2.135; H 2.118 4.916 1.865; O -1.442 1.570 3.430; H -0.499 1.883 3.408; H -1.984 2.374 3.462; O -1.776 -5.066 -0.129; H -2.669 -5.273 0.186; H -1.313 -4.679 0.653"}], "run_times": ["a search by a learned potential (OrbMol-v2, with a cheap continuum), with single points by B3LYP-D4 in C-PCM water in PySCF, 2 runs (3 to 14 atoms): 18 to 127 s each on 8 vCPUs (AMD EPYC).", "relaxation of the likeliest forms by B3LYP-D4 in C-PCM water, in PySCF, 3 runs (14 to 21 atoms): 350 to 549 s each on 8 vCPUs (AMD EPYC).", "a search by a learned potential (OrbMol-v2, with a cheap continuum), with single points and forces by B3LYP-D4 in C-PCM water in PySCF (14 atoms): 196 s on 8 vCPUs (AMD EPYC).", "relaxation of the likeliest forms by B3LYP-D4 in C-PCM water, in PySCF (3 atoms): 17 s on 4 vCPUs (AMD EPYC).", "vibrations by B3LYP-D4 in C-PCM water, in PySCF, 2 runs (3 to 11 atoms): 5 to 342 s each on 4 vCPUs (AMD EPYC).", "def2-TZVPD single points in PySCF, in four functionals in SMD water, and in ωB97M-V also in C-PCM and a vacuum, 12 runs (3 to 21 atoms): 11 to 1,113 s each on 4 vCPUs (AMD EPYC, Intel Xeon).", "vibrations by B3LYP-D4 in C-PCM water, in PySCF, 3 runs (14 to 21 atoms): 214 to 479 s each on 16 vCPUs (AMD EPYC).", "a search of outer waters by a learned potential (OrbMol-v2, with a cheap continuum), 12 runs (47 to 62 atoms): 547 to 1,443 s each on 32 vCPUs (AMD EPYC, Intel Xeon).", "relaxation with outer waters by B3LYP-D4 in C-PCM water, in PySCF, 14 runs (47 to 57 atoms): 641 to 1,419 s each on 16 vCPUs (AMD EPYC, Intel Xeon).", "a search of outer waters by a learned potential (OrbMol-v2, with a cheap continuum), with a closed-shell stand-in for the centre, 6 runs (47 to 62 atoms): 567 to 2,098 s each on 32 vCPUs (AMD EPYC, Intel Xeon).", "def2-TZVPD single points in PySCF, in three functionals in SMD water, 4 runs (47 to 50 atoms): 936 to 1,502 s each on 16 vCPUs (AMD EPYC, Intel Xeon).", "vibrations with outer waters by B3LYP-D4 in C-PCM water, in PySCF, 19 runs (47 to 62 atoms): 1,495 to 6,454 s each on 32 vCPUs (AMD EPYC, Intel Xeon).", "a search by a learned potential (OrbMol-v2, with a cheap continuum), with single points by B3LYP-D4 in C-PCM water in PySCF (21 atoms): 308 s on 16 vCPUs (AMD EPYC).", "a search by a learned potential (OrbMol-v2, with a cheap continuum), with single points and forces by B3LYP-D4 in C-PCM water in PySCF, 2 runs (21 to 32 atoms): 368 to 3,268 s each on 16 vCPUs (AMD EPYC, Intel Xeon).", "def2-TZVPD single points in PySCF, in three functionals in SMD water, 8 runs (57 to 62 atoms): 830 to 2,412 s each on 32 vCPUs (AMD EPYC, Intel Xeon).", "relaxation of the likeliest forms by B3LYP-D4 in C-PCM water, in PySCF (29 atoms): 3,239 s on 16 vCPUs (AMD EPYC).", "def2-TZVPD single points in PySCF, in four functionals in SMD water, and in ωB97M-V also in C-PCM and a vacuum, 4 runs (26 atoms): 1,145 to 1,814 s each on 8 vCPUs (AMD EPYC, Intel Xeon).", "vibrations by B3LYP-D4 in C-PCM water, in PySCF, 2 runs (26 atoms): 1,015 to 1,034 s each on 32 vCPUs (AMD EPYC, Intel Xeon).", "relaxation with outer waters by B3LYP-D4 in C-PCM water, in PySCF, 4 runs (62 atoms): 1,926 to 2,965 s each on 32 vCPUs (AMD EPYC, Intel Xeon)."]}